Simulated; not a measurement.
{"material": "amorphous Al₄₉Ta₃₀Hf₂₁ oxide", "family": "amorphous high-κ oxides", "design": {"base": "Al", "second": "Hf", "second_percent": 21, "third": "Ta", "third_percent": 30, "fourth": null, "fourth_percent": 0, "nitrogen": 0}, "nominal_atomic_percent": {"Al": 16.87, "Hf": 7.23, "O": 65.58, "Ta": 10.33}, "method": "One cell of this glass, which learned potentials quenched from the melt and DFT then relaxed. One cell's values scatter about the glass's. Springs kept the hot anions from pairing. So fast a quench leaves more disorder than a real glass has, and the composition may really crystallise or unmix. VASP then calculated the cells in r²SCAN+rVV10 at one k-point, without spin. A cell counts as relaxed if no force is over 0.15 eV/Å. A learned potential proposes how the ions follow a strain or a field, and directions in which it slides are pinned. That can leave one cell's modulus a fifth too high. The moduli are Voigt's averages, an upper bound. Neighbours are counted within 1.32 times the cation's usual distance to its three nearest anions, and their means are over the cations. The mean bond length averages each kind of bond's median. The formation energy is from the elements' crystals and molecules, whose runs had their own cutoff and k-meshes, with no correction. The electrons' responses are plain r²SCAN's. The spectrum is of independent electrons on a finer mesh, with the empty bands raised by HSE06's shift. Tauc's line is fitted where α is 30,000 to 200,000 per cm, and no gap is given where it ends well below the cells' lowest transitions. The index is at 633 nm, from ε∞ in a finite field, with that spectrum's dispersion.", "check_against_measurements": {"summary": "Against measurements on dense films and bulk glasses of oxides and oxynitrides, this method's mean error, and its root-mean-square error in a change, were: density 1% low and 5% (45 cases); Young's modulus 18% low and 21% (29 cases); index 1% high and 3% (34 cases); dielectric constant κ 3% low and 37% (76 cases); Tauc gap 13% low and 23% (31 cases, and 1 with no value). Over amorphous materials of all sorts, they were 1% high and 2% for 50 bond lengths, and 1% high and 13% for 53 coordination numbers. No formation energy or thermal conductivity was compared.", "properties": {"density": {"bar": "met", "least_change_taken_as_resolved": "12%"}, "Young's modulus": {"bar": "missed, with an error in a change of 21% (23% among films), against a bar of 11% and 64% for predicting no change", "least_change_taken_as_resolved": "26%"}, "refractive index": {"bar": "missed, with an error in a change of 4.1% among films, against a bar of 3.5% and 19% for predicting no change", "least_change_taken_as_resolved": "7%"}, "dielectric constant κ": {"bar": "missed, with an error in a change of 37% (45% among films), against a bar of 15% and 90% for predicting no change", "least_change_taken_as_resolved": "57%"}, "Tauc gap": {"bar": "missed, with an error in a change of 23%, against a bar of 9% and 39% for predicting no change", "least_change_taken_as_resolved": "26%"}, "mean bond length": {"bar": "missed, with an error in a change of 2.7% among films, against a bar of 2% and 22% for predicting no change", "least_change_taken_as_resolved": "4%"}, "mean coordination number": {"bar": "missed, with an error in a change of 13% (15% among films), against a bar of 10% and 69% for predicting no change", "least_change_taken_as_resolved": "17%"}}}, "atoms_in_the_cell": {"Al": 16, "Hf": 7, "O": 63, "Ta": 10}, "density_g_per_cm3": 6.523, "youngs_modulus_gpa": 134.336, "mean_coordination": 5.212, "mean_bond_length_angstrom": 1.935, "formation_energy_ev_per_atom": -3.254, "static_dielectric_constant": 12.818, "refractive_index": 1.933, "tauc_gap_ev": 5.076, "bulk_modulus_gpa": 107.38, "shear_modulus_gpa": 52.008, "electronic_dielectric_constant": 3.631, "hse06_gap_between_levels_at_gamma_ev": 4.617, "failures": [], "structure_from_the_learned_potential": {"cubic_cell_side_angstrom": 10.479, "positions_angstrom": {"Al": [[4.68, 5.295, 8.983], [2.848, 2.812, 8.108], [4.926, 7.95, 8.686], [3.66, 5.102, 4.615], [1.513, 6.437, 0.617], [7.475, 6.263, 7.38], [8.773, 0.518, 1.149], [0.651, 8.953, 6.594], [7.238, 0.717, 4.288], [3.146, 2.484, 5.019], [2.602, 8.858, 0.057], [4.683, 0.18, 4.098], [2.406, 7.967, 4.33], [10.189, 7.638, 9.191], [6.31, 8.854, 6.279], [8.741, 7.596, 4.88]], "Hf": [[9.913, 4.575, 8.817], [6.292, 3.219, 6.561], [3.325, 10.179, 7.084], [5.257, 2.851, 2.524], [0.337, 5.009, 4.917], [1.956, 0.141, 2.857], [3.933, 0.997, 10.153]], "O": [[0.702, 4.939, 7.049], [3.108, 4.505, 8.367], [3.381, 6.662, 3.637], [2.215, 2.216, 9.665], [7.061, 3.836, 3.254], [3.498, 9.477, 3.58], [2.292, 8.965, 5.807], [6.037, 8.207, 10.104], [10.048, 3.009, 5.217], [1.162, 2.095, 2.164], [0.306, 3.751, 0.035], [2.764, 10.366, 0.975], [4.736, 8.698, 7.035], [1.23, 0.107, 7.274], [3.642, 9.476, 9.223], [6.481, 3.303, 0.989], [5.901, 6.434, 8.204], [9.043, 7.894, 0.338], [4.553, 4.68, 3.022], [6.963, 9.58, 7.743], [2.14, 2.48, 6.544], [3.972, 1.427, 8.156], [6.237, 9.823, 4.847], [7.072, 2.04, 5.338], [8.949, 6.426, 8.389], [4.907, 5.516, 0.261], [10.339, 10.266, 1.672], [3.657, 5.951, 6.205], [8.305, 3.923, 9.949], [0.419, 6.56, 1.99], [9.768, 8.722, 5.631], [5.609, 3.693, 8.706], [5.948, 1.042, 3.099], [5.73, 7.438, 2.262], [0.685, 6.009, 9.569], [0.97, 1.085, 4.461], [8.87, 0.751, 3.765], [9.184, 5.95, 4.856], [7.753, 5.953, 1.424], [3.065, 7.443, 0.995], [2.445, 4.993, 1.179], [1.434, 6.655, 5.339], [10.277, 2.68, 8.004], [9.186, 0.652, 6.568], [1.058, 7.737, 7.81], [3.53, 1.641, 3.442], [5.851, 1.13, 10.288], [4.576, 3.568, 5.4], [7.54, 9.755, 1.444], [1.17, 8.743, 3.222], [2.229, 4.014, 4.419], [7.589, 4.611, 6.854], [9.603, 9.251, 8.586], [3.489, 6.853, 8.781], [8.444, 1.008, 9.931], [7.3, 7.445, 5.999], [8.879, 2.192, 1.749], [4.055, 0.831, 5.655], [3.843, 2.585, 1.019], [0.966, 8.264, 0.039], [7.215, 1.875, 7.911], [8.683, 8.046, 3.11], [9.849, 4.095, 2.972]], "Ta": [[0.282, 1.71, 6.528], [10.051, 2.161, 3.413], [10.15, 8.272, 1.972], [4.341, 6.254, 1.868], [8.408, 0.113, 8.195], [1.867, 3.238, 0.813], [8.147, 4.199, 1.846], [7.17, 7.96, 1.051], [6.911, 2.611, 9.654], [2.204, 6.175, 7.343]]}}, "structure_relaxed_by_dft": {"cubic_cell_side_angstrom": 10.462, "positions_angstrom": {"Al": [[4.677, 5.291, 8.968], [2.859, 2.812, 8.097], [4.923, 7.947, 8.667], [3.651, 5.089, 4.602], [1.508, 6.432, 0.632], [7.467, 6.244, 7.37], [8.776, 0.534, 1.132], [0.643, 8.934, 6.591], [7.246, 0.703, 4.269], [3.132, 2.461, 5.011], [2.59, 8.849, 0.054], [4.688, 0.171, 4.086], [2.408, 7.966, 4.32], [10.164, 7.624, 9.189], [6.298, 8.825, 6.263], [8.711, 7.578, 4.866]], "Hf": [[9.887, 4.573, 8.797], [6.285, 3.194, 6.552], [3.313, 10.17, 7.08], [5.258, 2.845, 2.539], [0.335, 5.005, 4.891], [1.96, 0.145, 2.855], [3.928, 0.998, 10.141]], "O": [[0.7, 4.935, 7.04], [3.102, 4.506, 8.355], [3.358, 6.645, 3.625], [2.217, 2.214, 9.645], [7.041, 3.844, 3.25], [3.494, 9.45, 3.584], [2.29, 8.937, 5.812], [6.015, 8.213, 10.092], [10.026, 3.016, 5.211], [1.166, 2.088, 2.164], [0.31, 3.739, 0.02], [2.758, 10.349, 0.979], [4.726, 8.694, 7.019], [1.221, 0.102, 7.268], [3.624, 9.467, 9.203], [6.477, 3.28, 0.992], [5.9, 6.429, 8.199], [9.023, 7.871, 0.335], [4.539, 4.667, 3.022], [6.972, 9.524, 7.728], [2.141, 2.472, 6.544], [3.98, 1.427, 8.142], [6.237, 9.804, 4.837], [7.06, 2.04, 5.298], [8.939, 6.431, 8.368], [4.908, 5.505, 0.262], [10.335, 10.259, 1.652], [3.676, 5.939, 6.19], [8.286, 3.936, 9.951], [0.427, 6.559, 2.02], [9.746, 8.698, 5.621], [5.595, 3.684, 8.692], [5.951, 1.026, 3.082], [5.719, 7.443, 2.28], [0.661, 6.002, 9.579], [0.988, 1.103, 4.473], [8.881, 0.739, 3.753], [9.158, 5.934, 4.837], [7.721, 5.958, 1.41], [3.062, 7.441, 0.992], [2.446, 4.994, 1.181], [1.437, 6.643, 5.331], [10.244, 2.675, 7.994], [9.167, 0.647, 6.542], [1.053, 7.72, 7.806], [3.532, 1.629, 3.428], [5.841, 1.123, 10.29], [4.565, 3.55, 5.39], [7.55, 9.756, 1.433], [1.163, 8.741, 3.225], [2.217, 3.999, 4.411], [7.6, 4.574, 6.889], [9.602, 9.247, 8.584], [3.488, 6.849, 8.766], [8.438, 1.039, 9.908], [7.277, 7.41, 5.983], [8.871, 2.202, 1.743], [4.049, 0.824, 5.639], [3.837, 2.588, 1.019], [0.955, 8.249, 0.057], [7.161, 1.831, 7.889], [8.649, 8.041, 3.108], [9.846, 4.096, 2.956]], "Ta": [[0.282, 1.708, 6.511], [10.04, 2.172, 3.404], [10.13, 8.272, 1.973], [4.332, 6.247, 1.867], [8.392, 0.115, 8.174], [1.874, 3.234, 0.812], [8.127, 4.2, 1.824], [7.152, 7.958, 1.058], [6.906, 2.597, 9.645], [2.206, 6.17, 7.317]]}}, "run_times": ["melt and quench on the learned potential PET-MAD-S 1.6 (with VASP's single points, to correct its pressure), 6 runs (96 to 102 atoms): 5,918 to 6,504 s each on 4 vCPUs (AMD EPYC).", "r²SCAN+rVV10 relaxation in VASP, 6 runs (96 to 102 atoms): 287 to 862 s each on 16 vCPUs (AMD EPYC).", "r²SCAN response to a field in VASP, 4 runs (96 to 102 atoms): 714 to 1,773 s each on 16 vCPUs (AMD EPYC, Intel Xeon).", "r²SCAN+rVV10 force constants in VASP, 4 runs (96 to 102 atoms): 488 to 749 s each on 16 vCPUs (AMD EPYC).", "r²SCAN+rVV10 elastic constants in VASP, 6 runs (96 to 102 atoms): 841 to 1,891 s each on 16 vCPUs (AMD EPYC).", "HSE06 levels in VASP, 4 runs (96 to 102 atoms): 171 to 301 s each on 16 vCPUs (AMD EPYC).", "r²SCAN optical spectrum in VASP, 4 runs (96 to 102 atoms): 482 to 840 s each on 16 vCPUs (AMD EPYC)."]}